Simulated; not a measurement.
{"what": "The least recoil energy that knocks Si off a surface, as in sputtering and in the ion step of plasma atomic layer etching", "surface": "Si(100)-(2×1), with one F on each dimer atom", "kick": "It's given to the Si atom, along the outward normal.", "series": "Other records change the material, its ending, the modifier, its coverage, the kicked atoms or the angle.", "method": "Born–Oppenheimer molecular dynamics in plane-wave PAW DFT, with r²SCAN in VASP, a cutoff of 400 eV and no dipole correction. It has a shifted 2×2 mesh, Gaussian smearing of 0.08 eV, whose free energy it follows, and the PAW files F, H and Si.", "search": "The kicked atoms are given one common velocity, and the rest start still, at 0 K. Velocity Verlet moves them on VASP's forces, with no thermostat and a time step that keeps each move under about 0.1 Å. As bonds stretch, the electrons are solved again from spin-polarised starts, and a lower state is taken. A trial near the threshold then goes back to about where that state became the lower. The energy that it still gains is added to the outward motion of the kicked atoms and their ligands. A trial ends once the leading atom has turned back, or has come clear, with whatever it carries, by 2.5 Å more than the covalent radii's sum and at least 4 Å, or by 0.8 Å less once it's over the whole slab and pulled by under 0.2 eV/Å. One that does neither in 1.6 ps or 700 steps, or that nears the slab's next image, counts as not leaving. One that is clear counts as leaving if it has energy to spare. That is its kinetic energy along the normal, less the binding that remains and the numerical drift of the total energy, of which a hot molecule, or one with atoms that weren't kicked, is charged only its rise's share. The binding comes from the slab and the fragment calculated apart, each neutral and as it stands. Kicks are tried until one that takes it off and one that doesn't lie within 6%. That assumes that a stronger kick never does less, which can fail where the atom runs into others or can take them with it. Where that seemed likely, a weaker kick was tried too.", "limits": "This is one site and one direction, and counts only the first flight. What leaves is taken to be neutral, and the electrons stay in their lowest state that was found. Their total spin is free to change, which a real flight may be too quick for, and would then cost more. There are no vibrations, which would spread the threshold, and no spin–orbit coupling, which would lower it for a heavy open-shell atom. It isn't the ion energy at which sputtering begins, since an ion passes on only part of its energy, and that has to be turned outwards.", "check_against_measurements": "Three thresholds in r²SCAN were checked against electron-beam damage. A threshold's largest part is the energy to free an atom, which was checked by 24 elements' cohesive energies, without zero-point or spin–orbit terms. In r²SCAN those are a mean of 0.36 eV (6%) off, and the differences between elements 0.51 eV (25%), of which 94% have the right sign. The three thresholds meet the marks that were set beforehand, but those differences miss theirs, of 20%, so a comparison between elemental solids is rough. Si's own cohesive energy is 4.67 eV, 0.2% over its sublimation enthalpy at 298 K (CODATA, 1989). Its bonds to other elements weren't checked.", "slab": "F₈H₁₆Si₅₆, over 118 Å². The slab was cut from the bulk crystal, with 7 atomic layers and an H-capped back. The lowest 2 layers and their H are held. Its lattice is r²SCAN+rVV10's, from our DFT code. Its free atoms were relaxed in r²SCAN in VASP, to a largest force of 0.04 eV/Å.", "threshold_in_r²SCAN": {"eV": 13.0, "between_eV": [12.87, 13.61], "found": "where the spare energy vanishes, by interpolation", "the_Si_leaves_just_above_it_as": "Si", "ratio_to_the_frozen_removal_energy": 1.44}, "the_kicked_atoms": {"about": "In r²SCAN, before the kick. Bonds are judged by distance, up to 1.25 times the covalent radii's sum, but none is counted between a compound's cations, and only one for an H on a non-metal.", "kicked_mass_Da": 28.1, "depth_of_the_Si_under_the_highest_atom_Å": 2.71, "bonds_to_the_rest_Å": {"Si–Si": [2.35, 2.35, 2.36, 2.37]}, "in_the_way": "Going straight, a kicked Si would pass 2.02 Å from Si 48. They're 2.35 Å apart at rest, and their covalent radii sum to 2.22.", "the_slab's_gap_on_these_k_points_eV": 1.44}, "frozen_removal_energy": {"about": "The energy to take the kicked atoms far away with every atom frozen, theirs and the slab's, as single points on the r²SCAN structure. The slab and the free atoms are each neutral, and each the lowest that a few starting spins led to. The other methods start from r²SCAN's electronic states, and only rVV10 has long-range dispersion. Nothing relaxes, so it's more than a desorption energy.", "eV": {"r²SCAN": 8.98, "r²SCAN+rVV10": 9.13, "PBEsol": 9.06, "RPBE": 8.18, "HSE06": 9.13}, "the_methods": "agree that it costs energy", "spread_eV": 0.96, "spread_%_of_r²SCAN's": 10.6, "moments_in_r²SCAN_μB": {"free Si": 2, "the slab that is left": 0.0}}, "trials_in_r²SCAN": [{"kick_eV": 12.87, "outcome": "Si comes clear, but would fall back", "after_fs": 184, "steps_calculated": 83, "highest_rise_Å": 5.45, "kinetic_energy_along_the_normal_eV": 0.01, "binding_that_remains_eV": 0.22, "spare_eV": -0.18, "gained_by_changes_of_spin_state_eV": 0.05, "drift_of_the_total_energy_%_of_the_kick": -0.3}, {"kick_eV": 13.61, "outcome": "Si leaves", "after_fs": 119, "steps_calculated": 77, "highest_rise_Å": 5.82, "kinetic_energy_along_the_normal_eV": 1.23, "binding_that_remains_eV": 0.26, "spare_eV": 1.15, "gained_by_changes_of_spin_state_eV": 0.05, "drift_of_the_total_energy_%_of_the_kick": -1.3}, {"kick_eV": 14.39, "outcome": "Si leaves", "after_fs": 96, "steps_calculated": 71, "highest_rise_Å": 5.67, "kinetic_energy_along_the_normal_eV": 2.74, "binding_that_remains_eV": 0.14, "spare_eV": 2.63, "gained_by_changes_of_spin_state_eV": 0.07, "drift_of_the_total_energy_%_of_the_kick": -0.2}, {"kick_eV": 16.09, "outcome": "Si leaves", "after_fs": 73, "steps_calculated": 63, "highest_rise_Å": 5.19, "kinetic_energy_along_the_normal_eV": 4.83, "binding_that_remains_eV": 0.26, "spare_eV": 4.58, "gained_by_changes_of_spin_state_eV": 0.04, "drift_of_the_total_energy_%_of_the_kick": -0.1}], "the_slowest_flight_that_left": {"about": "In r²SCAN, after the kick of 13.61 eV. The rise, the kinetic energy and the pull are along the normal, for the centre of mass of the kicked atoms with any ligands that hung on them, less any that have broken away. Their moment is that within the PAW spheres, which hold only part of it.", "columns": ["fs", "rise_Å", "kinetic_energy_eV", "the_cell's_potential_energy_eV", "pull_back_eV_per_Å", "moment_μB"], "rows": [[5.68, 0.54, 12.02, 1.57, 5.21, 0.0], [11.96, 1.07, 9.08, 4.13, 5.0, 0.0], [17.87, 1.51, 7.23, 5.3, 3.66, 0.0], [25.79, 2.03, 5.42, 6.6, 3.25, 0.0], [34.72, 2.54, 4.29, 7.63, 1.53, 0.02], [44.52, 3.05, 3.59, 8.2, 1.4, 0.03], [55.36, 3.56, 2.97, 8.41, 1.1, 0.27], [67.39, 4.08, 2.39, 9.06, 1.15, 0.32], [78.66, 4.51, 1.9, 9.64, 1.09, 0.36], [93.81, 5.03, 1.56, 9.93, 0.55, 0.49], [110.54, 5.56, 1.32, 10.41, 0.38, 0.53]], "hardest_pull_eV_per_Å": 5.74, "at_a_rise_of_Å": 0.72, "as_Si_comes_clear": {"angle_from_the_normal_deg": 12, "kinetic_energy_of_its_sideways_motion_eV": 0.06, "kinetic_energy_of_the_slab_eV": 1.7, "largest_move_of_an_atom_of_the_slab_Å": 1.87}}, "least_energy_of_a_particle_that_could_give_the_kick": {"about": "By the kinematics of one elastic head-on collision, from the r²SCAN threshold. They hold only for one direct hit from behind the atom, as by an electron that has crossed a thin foil, and aren't thresholds for a plasma's ions.", "an_ion_eV": {"He": 29.7, "Ne": 13.3, "Ar": 13.4, "Kr": 17.2, "Xe": 22.3}, "an_electron_keV": 145.0}, "tests_of_the_method": {"The frozen removal energy in r²SCAN on a Γ-centred 3×3 mesh": {"eV": 8.99, "difference_eV": 0.01, "difference_%": 0.2}}, "structure": {"about": "In Å, with atoms counted from 0.", "cell": [[10.872, 0.0, 0.0], [0.0, 10.872, 0.0], [0.0, 0.0, 24.4]], "symbols": ["Si", "Si", "Si", "Si", "Si", "Si", "Si", "Si", "Si", "Si", "Si", "Si", "Si", "Si", "Si", "Si", "Si", "Si", "Si", "Si", "Si", "Si", "Si", "Si", "Si", "Si", "Si", "Si", "Si", "Si", "Si", "Si", "Si", "Si", "Si", "Si", "Si", "Si", "Si", "Si", "Si", "Si", "Si", "Si", "Si", "Si", "Si", "Si", "Si", "Si", "Si", "Si", "Si", "Si", "Si", "Si", "H", "H", "H", "H", "H", "H", "H", "H", "H", "H", "H", "H", "H", "H", "H", "H", "F", "F", "F", "F", "F", "F", "F", "F"], "positions": [[5.436, 5.436, 2.927], [8.154, 8.154, 2.927], [5.436, 0.0, 2.927], [8.154, 2.718, 2.927], [0.0, 5.436, 2.927], [2.718, 8.154, 2.927], [0.0, 0.0, 2.927], [2.718, 2.718, 2.927], [9.513, 6.795, 4.286], [1.359, 9.513, 4.286], [9.513, 1.359, 4.286], [1.359, 4.077, 4.286], [4.077, 6.795, 4.286], [6.795, 9.513, 4.286], [4.077, 1.359, 4.286], [6.795, 4.077, 4.286], [8.173, 5.416, 5.643], [0.019, 8.134, 5.643], [8.134, 0.019, 5.643], [10.852, 2.737, 5.643], [2.699, 5.455, 5.643], [5.416, 8.173, 5.643], [2.737, 10.852, 5.643], [5.455, 2.699, 5.643], [1.359, 6.795, 7.069], [4.077, 9.513, 7.069], [1.359, 1.359, 6.93], [4.077, 4.077, 6.93], [6.795, 6.795, 6.931], [9.513, 9.513, 6.931], [6.795, 1.359, 7.069], [9.512, 4.077, 7.069], [0.0, 5.436, 8.46], [2.718, 8.154, 8.461], [0.0, 0.0, 8.257], [2.718, 2.718, 8.257], [5.436, 5.435, 8.257], [8.154, 8.153, 8.258], [5.436, 0.0, 8.46], [8.154, 2.718, 8.461], [4.133, 6.738, 9.727], [6.85, 9.457, 9.727], [4.02, 1.415, 9.727], [6.738, 4.133, 9.728], [9.457, 6.85, 9.729], [1.302, 9.568, 9.728], [9.569, 1.303, 9.728], [1.415, 4.02, 9.727], [3.222, 4.932, 10.926], [5.939, 7.65, 10.926], [2.215, 0.503, 10.927], [4.931, 3.221, 10.927], [7.649, 5.939, 10.927], [10.367, 8.658, 10.928], [8.656, 10.368, 10.926], [0.505, 2.214, 10.927], [4.63, 4.63, 2.004], [6.241, 6.241, 2.004], [7.348, 7.348, 2.004], [8.959, 8.959, 2.004], [4.632, 10.068, 2.0], [6.24, 0.804, 2.0], [7.35, 1.914, 2.0], [8.958, 3.522, 2.0], [0.804, 6.24, 2.0], [10.068, 4.632, 2.0], [3.522, 8.958, 2.0], [1.914, 7.35, 2.0], [0.806, 0.806, 2.004], [10.066, 10.066, 2.004], [1.912, 1.912, 2.004], [3.523, 3.523, 2.004], [2.828, 5.325, 12.437], [5.547, 8.043, 12.438], [2.609, 0.111, 12.438], [5.322, 2.826, 12.438], [8.041, 5.548, 12.439], [10.758, 8.268, 12.44], [8.263, 10.76, 12.438], [0.113, 2.608, 12.438]], "held_atoms": [0, 1, 2, 3, 4, 5, 6, 7, 8, 9, 10, 11, 12, 13, 14, 15, 56, 57, 58, 59, 60, 61, 62, 63, 64, 65, 66, 67, 68, 69, 70, 71], "kicked_atoms": [40], "direction_of_the_kick": [0, 0, 1], "moves_of_over_0.2_Å_by_the_end_of_the_trial_at_13.61_eV": {"Si 33": [0.31, -0.31, -0.02], "Si 36": [-0.36, 0.36, 0.17], "Si 40": [-0.87, 0.88, 5.82], "Si 41": [-0.14, -0.2, 0.17], "Si 43": [-0.26, 0.26, 0.18], "Si 45": [0.18, -0.18, 0.01], "Si 47": [0.2, 0.14, 0.17], "Si 48": [-0.23, -0.26, 0.87], "Si 49": [0.26, 0.23, 0.87], "Si 51": [-0.08, 0.06, 0.27], "Si 52": [-0.06, 0.08, 0.27], "F 72": [-0.5, -1.75, 0.42], "F 73": [1.76, 0.49, 0.42], "F 75": [0.24, -0.31, 0.0], "F 76": [0.31, -0.23, 0.0]}}, "run_times": ["r²SCAN relaxation in VASP (80 atoms): 290 s on 32 vCPUs (Intel Xeon).", "single point in VASP (r²SCAN), 8 runs (79 to 80 atoms): 180 to 657 s each on 32 vCPUs (AMD EPYC, Intel Xeon).", "single points of a free atom or molecule in VASP, in several spin states (r²SCAN) (1 atoms): 33 s on 16 vCPUs (AMD EPYC).", "a leg of a r²SCAN trajectory in VASP, 15 runs (80 atoms): 1,510 to 4,935 s each on 32 vCPUs (AMD EPYC, Intel Xeon).", "single points in VASP (r²SCAN, r²SCAN+rVV10, PBEsol, RPBE), 2 runs (79 to 80 atoms): 206 to 342 s each on 32 vCPUs (AMD EPYC).", "single points of a free atom or molecule in VASP, in several spin states (r²SCAN, r²SCAN+rVV10, PBEsol, RPBE) (1 atoms): 51 s on 16 vCPUs (AMD EPYC).", "r²SCAN single point in VASP, with Bader's charges by critic2 (80 atoms): 133 s on 32 vCPUs (AMD EPYC).", "single points in VASP (r²SCAN, HSE06), 2 runs (79 to 80 atoms): 913 to 1,578 s each on 32 vCPUs (AMD EPYC).", "single points of a free atom or molecule in VASP, in several spin states (r²SCAN, HSE06) (1 atoms): 46 s on 16 vCPUs (AMD EPYC)."]}